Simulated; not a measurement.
{"material": "amorphous SiO₂/largely crystalline HfO₂ with an oxide layer of 50% Al and 50% Sc", "family": "dipole layers between amorphous silica and largely crystalline hafnia", "design": {"dopant": "Sc", "codopant": "Al", "share": 50}, "added_cations_1e14_per_cm2": {"Al": 3.63, "Sc": 3.63}, "method": "Learned potentials made this structure. NEP89 quenched the two films, and PET-MAD relaxed them, and then, with every mass set to 25 u, melted the middle of the stack at 5000 K, held it at 3200 K for 4.5 ps, cooled it to 1400 K in 9 ps and then to 100 K, and relaxed it. r²SCAN at 500 eV (PAW, Γ point, dipole correction) then relaxed it for up to 12 steps, towards 0.12 eV/Å. Atoms tagged 0 stayed where the potentials put them, and those tagged 2 moved as one body. The undoped stacks' and crystalline oxides' values were calculated beforehand in the DFT code, with the same PAW files. A threshold shift is the vacuum step of a blank, which is the same stack with a layer of HfO₂, less this stack's.", "check_against_measurements": "This method missed its check: for six elements, differences between mean shifts were 0.32 V off, where 0.25 was allowed and predicting no change gives 0.44. That supports a large change's direction, and not its size. The other quantities are unchecked. Measured with Al alone, in other stacks: +40 mV for each 10¹⁴/cm² (Suarez-Segovia et al., IEEE Electron Device Letters), and +0.12 V for 0.56 nm of its oxide (Zheng et al., IEEE Transactions on Electron Devices, 2022). Measured with Sc alone, in other stacks: −0.05 V for a whole film of its oxide, with fixed charge taken out (Adachi et al., ECS Transactions 11(4), 157, 2007).", "limits": "There is no silicon channel, gate metal or fixed charge, and the layer was put at the interface by hand. The potentials have no explicit long-range electrostatics. PET-MAD's energies favour large dipoles more than r²SCAN's do, so it probably exaggerates differences between layers. The slab's free faces can set its gap. The melt's height is fixed by an assumed volume for each oxide, which the added thickness mostly repeats.", "note": "This is one small glass. Its step scatters from glass to glass by 0.6 to 1.2 V, depending on the layer, so only the mean of many is a prediction. A state's shares are as the DFT code divides it among the atoms, and another division would give other shares.", "zero_of_the_shifts": "The blank only adds HfO₂ to HfO₂, which should shift nothing, yet its vacuum step lies 0.26 ± 0.05 V from that of the stack with no layer, for an unknown cause. So the zero of these shifts is unsure by about that much, and those from the blank were mostly more negative than the measured ones. This layer's mean shift is negative from the blank and positive from the stack with no layer, so the calculation doesn't show which way it moves a threshold.", "threshold_shift_of_all_cells_V": {"mean": -0.108, "standard_error": 0.071, "cells": 127, "mean_from_the_stack_with_no_layer": 0.156}, "r2SCAN": {"vacuum_step_hafnia_less_silica_eV": -1.4, "slab_gap_eV": 3.843, "highest_filled_state_shares": {"O": 0.95, "Si": 0.02, "Hf": 0.0, "Al": 0.0, "Sc": 0.02}, "lowest_empty_state_shares": {"O": 0.4, "Si": 0.0, "Hf": 0.59, "Al": 0.0, "Sc": 0.01}, "threshold_shift_V": 0.11, "largest_force_left_eV_per_angstrom": 0.049, "dopants": {"Al": {"effective_coordination_number": 4.15, "oxygen_bond_angstrom": 1.792, "share_of_its_oxygens_on_Si": 0.29, "share_of_its_oxygens_on_Hf": 0.64}, "Sc": {"effective_coordination_number": 4.08, "oxygen_bond_angstrom": 2.046, "share_of_its_oxygens_on_Si": 0.53, "share_of_its_oxygens_on_Hf": 0.47}}, "Si_O_Si_bridges": 42, "oxygens_on_one_Si": 12, "O_O_bonds": 0}, "structure_from_the_learned_potentials": {"cell_angstrom": [10.5, 10.5, 28.0], "elements": "O O O Si O Si Si Si Si O O O Si O O Si O O Si O Si O O Si O Si O Si O Si O O O O O Si O O Si O Si O O O O O O Si O O O O O O O Si O Si Si Si Si O Si O O O O O Si O O O O Hf O Hf Hf O O O O O O O O O Hf Hf O O O Hf O Hf O O O O Hf O Hf O O O Hf O Hf Hf O O O O Hf Hf Hf O Hf Hf O Hf O O O Hf Hf Hf O O O Hf O Hf O O O O O O O O Hf O O O O O Al Sc Sc O O Sc O Sc Al O O O Al O O Al O O", "tags": "10100111100101111100001100001000111111010101001000010001111010110101010022122122122221112121112222212211211121221221111211112212122111212111122211111111111111111111", "positions_angstrom": [[3.965, 3.229, 17.078], [8.64, 5.703, 7.286], [1.641, 9.738, 9.077], [5.654, 4.928, 6.476], [6.681, 10.021, 8.585], [6.189, 1.045, 8.862], [7.764, 1.818, 11.3], [2.662, 6.268, 11.411], [1.497, 4.739, 9.039], [6.353, 4.644, 7.922], [8.553, 8.902, 7.167], [8.906, 2.941, 11.471], [1.719, 0.686, 8.267], [8.452, 0.444, 11.796], [8.886, 8.48, 12.038], [9.423, 9.79, 11.239], [5.006, 0.96, 9.97], [0.484, 10.134, 11.502], [2.967, 1.622, 5.698], [2.766, 3.223, 5.387], [8.082, 9.222, 8.665], [2.188, 3.916, 7.756], [7.507, 7.872, 9.403], [1.714, 10.493, 10.534], [8.873, 7.211, 5.139], [7.969, 4.474, 8.133], [9.904, 9.843, 5.127], [2.728, 4.519, 6.34], [9.512, 5.44, 11.763], [0.227, 0.651, 5.668], [0.451, 7.987, 6.508], [4.494, 1.259, 5.204], [6.492, 1.982, 12.311], [9.246, 9.782, 9.619], [8.254, 4.631, 9.673], [3.534, 7.8, 9.061], [1.667, 1.465, 9.734], [6.758, 6.671, 11.489], [8.563, 2.838, 5.745], [6.357, 10.199, 13.767], [8.208, 5.837, 5.715], [7.34, 1.83, 9.719], [2.876, 1.287, 7.292], [4.559, 1.703, 14.277], [8.455, 3.114, 7.358], [5.592, 3.574, 5.611], [4.064, 9.333, 9.005], [9.53, 8.482, 5.954], [0.432, 0.506, 7.283], [6.58, 5.996, 5.668], [1.726, 0.815, 5.005], [2.629, 7.585, 10.402], [4.114, 5.325, 6.602], [0.811, 6.047, 8.294], [7.326, 1.817, 5.329], [0.138, 8.924, 15.391], [5.572, 8.977, 11.048], [4.473, 10.0, 10.416], [6.158, 7.581, 10.309], [1.43, 6.865, 7.042], [6.073, 1.259, 13.738], [1.761, 5.754, 5.891], [9.45, 4.242, 10.683], [0.271, 3.973, 9.798], [8.563, 4.352, 5.059], [2.565, 5.09, 10.218], [5.712, 1.647, 7.443], [4.954, 6.99, 9.36], [5.797, 2.002, 5.872], [0.402, 7.447, 14.868], [2.737, 7.598, 7.673], [9.898, 2.016, 5.364], [8.261, 3.071, 21.181], [9.734, 10.07, 22.566], [6.445, 3.498, 17.043], [9.736, 3.07, 22.566], [1.897, 8.32, 21.463], [6.817, 10.284, 17.268], [0.53, 4.818, 22.933], [3.01, 6.57, 21.178], [9.594, 2.758, 14.23], [5.731, 6.572, 20.984], [8.589, 1.321, 22.994], [3.338, 4.82, 22.992], [8.259, 6.573, 21.182], [0.865, 9.984, 14.428], [2.51, 4.92, 16.752], [2.885, 8.289, 17.035], [0.53, 8.321, 22.936], [8.941, 2.536, 17.139], [5.73, 10.07, 20.985], [5.525, 10.111, 18.859], [4.304, 8.561, 18.605], [0.506, 6.472, 18.852], [0.484, 3.069, 20.978], [5.778, 1.32, 22.941], [3.012, 3.07, 21.177], [8.59, 8.322, 22.995], [4.484, 3.069, 22.568], [4.395, 1.344, 18.84], [7.147, 1.321, 21.47], [3.337, 1.321, 22.991], [6.918, 2.105, 14.866], [1.445, 3.35, 17.527], [7.149, 4.821, 21.468], [1.439, 6.173, 12.445], [4.067, 6.453, 19.304], [0.411, 9.805, 18.863], [0.481, 10.069, 20.979], [4.553, 4.656, 19.367], [0.482, 6.571, 20.979], [8.59, 4.823, 22.993], [8.074, 8.541, 17.643], [7.145, 8.322, 21.471], [1.899, 4.818, 21.463], [1.135, 4.579, 15.241], [5.173, 3.429, 15.415], [2.682, 1.675, 17.62], [9.193, 10.428, 18.135], [4.481, 10.07, 22.569], [1.782, 8.274, 19.31], [8.793, 4.76, 15.631], [2.201, 5.399, 19.254], [8.188, 4.613, 17.665], [1.898, 1.321, 21.462], [9.735, 6.571, 22.566], [9.665, 8.028, 18.727], [5.779, 4.82, 22.938], [1.572, 0.939, 19.112], [4.482, 6.569, 22.568], [5.733, 3.069, 20.984], [5.555, 3.106, 18.848], [7.125, 4.523, 19.335], [7.653, 6.606, 16.941], [3.337, 8.32, 22.99], [6.62, 4.612, 14.494], [0.529, 1.321, 22.933], [3.31, 10.379, 16.771], [9.839, 4.988, 18.553], [6.994, 1.453, 19.239], [0.177, 2.907, 15.871], [3.009, 10.07, 21.178], [8.258, 10.071, 21.182], [5.777, 8.32, 22.943], [3.911, 6.448, 17.313], [3.916, 4.986, 15.116], [8.013, 1.154, 17.788], [4.39, 6.796, 14.193], [7.631, 8.751, 14.008], [3.346, 8.343, 15.097], [3.132, 10.283, 11.34], [0.169, 5.847, 13.87], [1.465, 6.658, 17.093], [2.697, 0.052, 14.828], [7.498, 6.1, 15.134], [0.896, 9.212, 16.882], [1.739, 1.622, 15.72], [6.955, 8.571, 19.288], [8.386, 6.743, 12.037], [8.969, 9.052, 15.61], [3.991, 6.376, 12.336], [8.064, 3.438, 14.65], [6.288, 7.418, 14.695], [8.539, 6.698, 13.802]]}, "structure_after_r2SCAN": {"cell_angstrom": [10.5, 10.5, 28.0], "elements": "O O O Si O Si Si Si Si O O O Si O O Si O O Si O Si O O Si O Si O Si O Si O O O O O Si O O Si O Si O O O O O O Si O O O O O O O Si O Si Si Si Si O Si O O O O O Si O O O O Hf O Hf Hf O O O O O O O O O Hf Hf O O O Hf O Hf O O O O Hf O Hf O O O Hf O Hf Hf O O O O Hf Hf Hf O Hf Hf O Hf O O O Hf Hf Hf O O O Hf O Hf O O O O O O O O Hf O O O O O Al Sc Sc O O Sc O Sc Al O O O Al O O Al O O", "tags": "10100111100101111100001100001000111111010101001000010001111010110101010022122122122221112121112222212211211121221221111211112212122111212111122211111111111111111111", "positions_angstrom": [[4.321, 3.377, 16.924], [8.64, 5.703, 7.286], [1.672, 9.745, 9.076], [5.654, 4.928, 6.476], [6.681, 10.021, 8.585], [6.214, 1.055, 8.848], [7.813, 1.863, 11.223], [2.746, 6.271, 11.341], [1.526, 4.749, 9.026], [6.353, 4.644, 7.922], [8.553, 8.902, 7.167], [8.944, 2.98, 11.445], [1.719, 0.686, 8.267], [8.507, 0.497, 11.736], [8.933, 8.543, 11.923], [9.47, 9.855, 11.152], [5.045, 0.975, 9.967], [0.516, 10.172, 11.466], [2.967, 1.622, 5.698], [2.766, 3.223, 5.387], [8.082, 9.222, 8.665], [2.188, 3.916, 7.756], [7.538, 7.879, 9.421], [1.762, 10.519, 10.526], [8.873, 7.211, 5.139], [7.969, 4.474, 8.133], [9.904, 9.843, 5.127], [2.728, 4.519, 6.34], [9.575, 5.488, 11.699], [0.227, 0.651, 5.668], [0.451, 7.987, 6.508], [4.494, 1.259, 5.204], [6.53, 2.014, 12.199], [9.272, 9.838, 9.545], [8.285, 4.649, 9.661], [3.566, 7.819, 9.036], [1.696, 1.482, 9.724], [6.81, 6.699, 11.505], [8.563, 2.838, 5.745], [6.479, 10.242, 13.695], [8.208, 5.837, 5.715], [7.392, 1.853, 9.65], [2.876, 1.287, 7.292], [4.768, 1.782, 14.223], [8.455, 3.114, 7.358], [5.592, 3.574, 5.611], [4.092, 9.353, 8.98], [9.53, 8.482, 5.954], [0.432, 0.506, 7.283], [6.58, 5.996, 5.668], [1.726, 0.815, 5.005], [2.658, 7.608, 10.369], [4.114, 5.325, 6.602], [0.811, 6.047, 8.294], [7.326, 1.817, 5.329], [0.467, 9.061, 15.168], [5.588, 8.983, 11.039], [4.508, 10.015, 10.389], [6.18, 7.585, 10.318], [1.43, 6.865, 7.042], [6.25, 1.305, 13.654], [1.761, 5.754, 5.891], [9.497, 4.271, 10.656], [0.319, 3.971, 9.792], [8.563, 4.352, 5.059], [2.644, 5.106, 10.144], [5.712, 1.647, 7.443], [4.992, 7.016, 9.336], [5.797, 2.002, 5.872], [0.662, 7.557, 14.706], [2.737, 7.598, 7.673], [9.898, 2.016, 5.364], [8.647, 3.207, 20.944], [10.121, 10.206, 22.328], [6.794, 3.685, 16.809], [10.123, 3.206, 22.328], [2.284, 8.456, 21.225], [7.187, 10.41, 17.041], [0.917, 4.954, 22.696], [3.397, 6.706, 20.94], [9.889, 2.822, 14.098], [6.118, 6.708, 20.747], [8.976, 1.458, 22.757], [3.725, 4.956, 22.755], [8.645, 6.71, 20.944], [1.226, 10.085, 14.194], [2.815, 5.034, 16.586], [3.236, 8.418, 16.851], [0.916, 8.457, 22.699], [9.26, 2.682, 16.906], [6.117, 10.207, 20.747], [5.888, 10.242, 18.629], [4.698, 8.673, 18.409], [0.866, 6.628, 18.626], [0.87, 3.206, 20.74], [6.165, 1.456, 22.704], [3.399, 3.207, 20.94], [8.976, 8.459, 22.757], [4.871, 3.205, 22.33], [4.78, 1.476, 18.634], [7.534, 1.458, 21.232], [3.724, 1.457, 22.754], [7.181, 2.168, 14.694], [1.796, 3.426, 17.346], [7.536, 4.957, 21.23], [1.535, 6.122, 12.36], [4.444, 6.594, 19.078], [0.782, 9.96, 18.635], [0.868, 10.205, 20.741], [4.945, 4.803, 19.169], [0.868, 6.707, 20.742], [8.977, 4.959, 22.756], [8.458, 8.683, 17.436], [7.532, 8.458, 21.234], [2.286, 4.955, 21.225], [1.411, 4.673, 15.111], [5.46, 3.563, 15.226], [3.069, 1.789, 17.417], [9.574, 10.59, 17.912], [4.868, 10.206, 22.331], [2.166, 8.42, 19.059], [9.096, 4.904, 15.39], [2.57, 5.538, 19.005], [8.565, 4.765, 17.455], [2.285, 1.457, 21.224], [10.121, 6.707, 22.328], [10.038, 8.185, 18.532], [6.165, 4.956, 22.701], [1.968, 1.064, 18.908], [4.868, 6.705, 22.331], [6.12, 3.206, 20.746], [5.925, 3.25, 18.621], [7.519, 4.65, 19.112], [8.014, 6.744, 16.755], [3.723, 8.456, 22.753], [6.919, 4.69, 14.3], [0.916, 1.457, 22.696], [3.693, 10.476, 16.601], [10.247, 5.118, 18.287], [7.372, 1.588, 19.007], [0.541, 2.964, 15.685], [3.396, 10.207, 20.941], [8.645, 10.208, 20.944], [6.164, 8.456, 22.706], [4.249, 6.584, 17.093], [4.193, 5.094, 14.94], [8.366, 1.279, 17.557], [4.632, 6.901, 14.01], [7.854, 8.856, 13.906], [3.637, 8.473, 14.897], [3.177, 10.303, 11.328], [0.295, 5.91, 13.825], [1.803, 6.798, 16.869], [3.061, 0.13, 14.634], [7.736, 6.194, 14.981], [1.242, 9.356, 16.653], [2.093, 1.69, 15.54], [7.335, 8.715, 19.064], [8.474, 6.804, 11.952], [9.298, 9.234, 15.4], [4.107, 6.402, 12.202], [8.356, 3.496, 14.531], [6.514, 7.499, 14.592], [8.753, 6.858, 13.696]]}, "run_times": ["melt and quench of 2 cells with the learned potential PET-MAD, 64 runs (164 atoms): 2,060 to 5,225 s each on 4 vCPUs (AMD EPYC, Intel Xeon).", "r²SCAN relaxation, 128 runs (164 atoms): 98 to 963 s each on 16 vCPUs (AMD EPYC, Intel Xeon).", "HSE06 single point, 4 runs (164 atoms): 377 to 1,376 s each on 16 vCPUs (AMD EPYC, Intel Xeon)."]}